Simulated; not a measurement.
{"formula": "Zr(HPO4)2", "space_group": "I4_1cd", "property": "band gap under pressure", "method": {"name": "r²SCAN, from cells of slightly less and more volume with the shape and atoms relaxed, at 0 K", "program": "dft", "known_error": "In our tests of r²SCAN on nine mostly stiff crystals without moments, the gap's dE/d ln V was on average 1.0 eV from the measured one and its dE/dP 7 meV per GPa, though a soft crystal's error per GPa can be many times that."}, "notes": ["The remaining notes are on the crystal's structure and ground state.", "The gap in r²SCAN is typically 20 to 30% too narrow, by our tests."], "caution": "Some of these results are doubtful; see the notes after them.", "structure": {"cell": {"a": 11.334, "c": 10.802}, "sites": [["Zr", "8a", 0, 0, 0], ["H", "16b", 0.2065, 0.2366, 0.3417], ["P", "16b", 0.0393, 0.1963, 0.2528], ["O", "16b", 0.0053, 0.1293, 0.865], ["O", "16b", 0.0173, 0.3177, 0.7475], ["O", "16b", 0.0199, 0.1293, 0.1333], ["O", "16b", 0.1789, 0.21, 0.261]], "relaxed_in": "r²SCAN", "starting_structure": "a measured one from the Crystallography Open Database"}, "values": {"gap_slope_with_pressure_meV_per_GPa": 74.6, "gap_slope_with_log_volume_eV": -5.12, "least_direct_gap_slope_with_log_volume_eV": -5.38, "hydrostatic_bulk_modulus_GPa": 68.6}, "ground_state": {"method": "r²SCAN", "program": "dft", "energy_above_hull_meV_per_atom": 2, "band_gap_eV": 5.22, "magnetic_order": "none"}, "notes_on_the_results": {"notes": ["With 2% less and more volume (steps of 0.02 in ln V), and the shape and atoms relaxed, the pressure changes by +1.33 and −1.41 GPa, which is a bulk modulus of 68.6 GPa. Each 1% of volume changes a by 0.40% and c by 0.19%.", "The r²SCAN gap changes by +99 meV when squeezed and by −105 meV when stretched, so dE/d ln V is −5.12 eV and dE/dP is 74.6 meV per GPa.", "The least direct gap changes by +105 meV when squeezed and by −111 meV when stretched, so its dE/d ln V is −5.38 eV and its dE/dP is 78.5 meV per GPa.", "Its elastic constants didn't settle whether the structure is mechanically stable, and these results are for it with its symmetry kept."]}, "run_times": {"this_property": ["r²SCAN relaxation in a fixed cell, 5 runs (52 atoms, 4×4×4 k-mesh): from 38 s (4 steps) to 63 s (6 steps) on 16 vCPUs (AMD EPYC), summing to 4.3 min.", "r²SCAN single point with band energies, 3 runs (52 atoms, 3×3×3 k-mesh, bands at 26 k-points): 30 to 35 s each on 16 vCPUs (AMD EPYC), summing to 95 s.", "Together these used 94 vCPU-minutes."]}}